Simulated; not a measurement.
{"formula": "Y3Zr3NbN8", "space_group": "R-3m", "property": "optical response and colour of a metal", "method": {"name": "r²SCAN", "program": "dft", "known_error": "In our tests on 21 metals, its reflectance near 633 nm missed the measured one by 4 percentage points in the median, but by 19 to 28 in copper, TiN and AuAl₂, and in an earlier test by 38 in VN."}, "notes": ["The spectrum is that of independent particles, without local fields or spin–orbit coupling. The free electrons' damping isn't calculated, but taken as 0.1 eV. The transitions between bands are smeared by 0.1 eV, and their lifetimes, which would smooth peaks and dips, are left out.", "A reflectance is a flat surface's at normal incidence, and the colour is that of its mirror reflection in daylight. They and ε are means over polarisations. The film is free-standing and has that mean ε, and the sunlight is AM1.5G. The sphere is far smaller than the wavelength, and a value for a range is a mean over photon energy. The dip is the lowest clear local minimum from 390 to 750 nm, and its place is only rough.", "The lowest plasmon is taken as the first energy at which ε₁ rises through zero with an ε₂ under 2, or under 5 if that zero is sharp. The strongest peak of energy loss can lie far higher."], "values": {"unscreened_plasma_energy_of_free_electrons_eV": 4.34, "polarisation_of_plasmon_and_onset": "none, as they are those of the mean ε", "lowest_plasmon_eV": 1.67, "interband_onset_eV": null, "width_of_clear_window_above_plasmon_eV": 0.0, "reflectance_percent": {"450 nm": 32, "550 nm": 16, "633 nm": 8, "650 nm": 6}, "permittivity_at_633_nm": {"ε1": 2.9, "ε2": 0.89}, "dip_in_reflectance": {"wavelength_nm": 670, "reflectance_percent": 5}, "interband_ε2": {"0.5 eV": 8.5, "0.75 eV": 3.0, "1 eV": 4.6, "1.25 eV": 3.0, "1.5 eV": 1.4, "2 eV": 0.64, "3 eV": 8.6, "5 eV": 4.4}, "colour_CIELAB": {"L*": 46, "a*": -1, "b*": -26, "C*": 26}, "sunlight_absorbed_by_an_opaque_piece_percent": 58, "daylight_through_a_10_nm_film_percent": 85, "width_of_hyperbolic_range_eV": 0.0, "absorption_of_a_small_sphere_in_water_um2_per_um3": {"400 to 700 nm": 6.5, "700 to 1350 nm": 26}, "mean_interband_ε2_from_800_to_2500_nm": 3.6}, "structure": {"cell": {"a": 6.517, "c": 16.539}, "sites": [["Y", "9d", 0.5, 0, 0.5], ["Zr", "9e", 0.5, 0, 0], ["Nb", "3a", 0, 0, 0], ["N", "6c", 0, 0, 0.2558], ["N", "18h", 0.1577, 0.8423, 0.0715]], "relaxed_in": "r²SCAN", "starting_structure": "a calculated one from the Alexandria database"}, "ground_state": {"method": "r²SCAN", "program": "dft", "energy_above_hull_meV_per_atom": 54, "magnetic_order": "none"}, "notes_on_the_results": {"notes": ["The free electrons' plasma energy is 4.34 eV (4.3 across c and 4.4 along c). With the transitions between bands, the lowest plasmon lies at 1.67 eV, where the mean ε₁ rises through zero and ε₂, with the free electrons' part, is 1.6. By axis, the lowest plasmons are: 1.65 eV across c and 1.71 eV along c.", "Up to 8 eV, the mean ε₂ of the transitions between bands has local peaks of 4.6 at 1.0 eV and 8.6 at 3.0 eV. It is already over 1 at 0.3 eV, the lowest energy that is looked at, so no onset is given. But it falls under 1 higher up. Counting only energies below 5 eV, it stays there longest from 1.75 eV, and that stretch ends at 2.52 eV. It is over 1 at the plasmon, so no clear window, in which it would stay under 1, opens there.", "At 633 nm, depending on the polarisation, it reflects 9% across c and 6% along c, a contrast of 3 points.", "Between 0.5 and 5 eV, a small sphere of it in water absorbs with its most prominent peak at 1.44 eV, where its cross-section for each volume is 66 μm² per μm³ and ε is −3.0 + 2.2i. The sphere's plasmon needs ε₁ near −3.5 and a small ε₂.", "From 1.65 eV to 1.71 eV, ε₁ is negative for one polarisation and positive for another. But to count as hyperbolic it has to be larger in size than ε₂ in both, and no such range is 0.05 eV wide. Within that stretch it comes nearest at 1.68 eV, where ε is 0.33 + 1.5i across c and −0.31 + 1.5i along c."]}, "run_times": {"this_property": ["r²SCAN single point with independent-particle optics (15 atoms, 7×7×7 k-mesh, 162 bands, k·p interpolation between the k-points): 2.2 min on 4 vCPUs (Intel Xeon)."]}}